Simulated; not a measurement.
{"formula": "Cu2NiSiO5", "space_group": "C2/m", "property": "surface energy and band edges", "of": {"face": "(1 1 -1)", "termination": "half a plane of Cu, with Cu at 0.42 Å and O at 0.74 Å beneath it as cut"}, "method": {"name": "r²SCAN+U (U = 2.4 eV on Ni) on a slab, with HSE06 for the band edges that are marked so", "program": "dft"}, "notes": ["The cut leaves half of one plane on each side, and a face that ends in a whole plane can have very different values.", "The cut breaks 14.1 Cu–O (1.88 to 2.14 Å) and 4.7 Ni–O (2.04 to 2.05 Å) bonds per nm², for the two new faces together.", "With a U, the d or f electrons at a face may have several states, and no other was sought.", "The slab is bare and stoichiometric. A learned potential (PET-OMat) chose its cut and starting positions, from which r²SCAN+U relaxed it, with its middle held.", "The remaining notes are on the crystal's structure and ground state.", "r²SCAN binds monovalent Cu in oxides too weakly against divalent Cu and the metal, by about 0.1 eV for each Cu atom in our test against measurement. So it makes Cu₂O unstable against CuO and Cu, though the real one is stable.", "r²SCAN+U can choose the wrong magnetic order, or give one to a crystal that really has none."], "caution": "Some of these results are doubtful; see the notes after them.", "values": {"surface_energy_J_per_m2": null, "ionisation_energy_eV": null, "electron_affinity_eV": null}, "structure": {"cell": {"a": 9.343, "b": 6.249, "c": 7.91, "beta": 118.78}, "sites": [["Cu", "4e", 0.25, 0.25, 0], ["Cu", "4i", 0.1122, 0, 0.1997], ["Ni", "4h", 0, 0.2624, 0.5], ["Si", "4i", 0.2719, 0, 0.648], ["O", "4i", 0.1048, 0, 0.4335], ["O", "4i", 0.1288, 0, 0.9702], ["O", "4i", 0.4353, 0, 0.6276], ["O", "8j", 0.2433, 0.2174, 0.7447]], "relaxed_in": "r²SCAN+U (U = 2.4 eV on Ni)", "starting_structure": "a calculated one from the Open Quantum Materials Database", "slab": {"atoms": 180, "thickness_A": 23.7, "surface_cell": {"a": 8.87, "b": 10.08, "gamma": 72.4}}}, "ground_state": {"method": "r²SCAN+U", "program": "dft", "energy_above_hull_meV_per_atom": 42, "magnetic_order": "antiferromagnetic"}, "notes_on_the_results": {"notes": ["Those differ slightly, which adds to the error of any difference between the runs, and can by itself fail a check.", "The slab, or the cell that it's set against, may not have kept the crystal's state of spins and orbitals, since the slab has under a quarter of that cell's gap. So its figures are unreliable, and none is given as a value.", "The remaining notes are on the crystal's structure and ground state.", "In its magnetic order, a distortion shifts atoms by up to 0.02 Å, which is averaged out in the structure that is given.", "The crystal has moments on Cu, which has no U, and in our tests on such compounds the gap in r²SCAN+U was typically a third of HSE06's."], "on_the_method": {"known_error": "None applies, since it gives no value."}}, "run_times": {"this_property": ["The learned potential PET-OMat, first guess at the structure, which DFT may not use (36 atoms): 17 s on 4 vCPUs (AMD EPYC).", "The learned potential PET-OMat, screening and relaxations of candidate slabs, 6 runs: from 10 s (at most 96 atoms) to 16 min (at most 200 atoms, 10 faces) on 16 vCPUs (AMD EPYC), summing to 29 min.", "r²SCAN+U single point, 22 runs (spin-polarised): from 32 s (36 atoms, 48 k-points) to 14 min (180 atoms, 12 k-points, cell with vacuum) on 16 vCPUs (AMD EPYC), summing to 1.7 h.", "r²SCAN+U relaxation in a fixed cell, 8 runs (spin-polarised, cell with vacuum): from 1.7 min (72 atoms, 6 k-points, 5 steps) to 17 min (180 atoms, 9 k-points, 6 steps) on 16 vCPUs, summing to 67 min.", "r²SCAN+U single point with band energies, 5 runs (spin-polarised): from 25 s (36 atoms, 24 k-points, bands at 1 k-point) to 22 min (180 atoms, 12 k-points, bands at 17 k-points, cell with vacuum) on 16 vCPUs (AMD EPYC), summing to 75 min.", "HSE06 single point with band energies (36 atoms, 24 k-points, bands at 4 k-points, spin-polarised): 2.4 min on 32 vCPUs (AMD EPYC).", "HSE06 single point, 4 runs (spin-polarised, cell with vacuum): from 7.1 min (72 atoms, 6 k-points) to 23 min (108 atoms, 6 k-points) on 16 vCPUs (AMD EPYC), summing to 56 min.", "r²SCAN+U single point, with its SCF unconverged (180 atoms, 6 k-points, spin-polarised, cell with vacuum): 2.3 h on 32 vCPUs (AMD EPYC).", "r²SCAN+U single point (180 atoms, 6 k-points, spin-polarised, cell with vacuum): 11 h on 32 vCPUs (AMD EPYC).", "Together these used 521 vCPU-hours.", "These runs were for 5 cuts of its faces together."]}}